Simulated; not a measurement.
{"series": "Monolayers with V on the site of a cation beside N on the site of an anion", "what_changes": "the host", "about": "These values are gathered from the members' own records, and the series may have further members that aren't given here. A pair of members is compared in the methods that have both. The methods disagree on it if two put it in opposite orders, each by more than any stated margin, and it's otherwise too close to tell if one is within that margin. Signs are counted likewise. A percentage is null where the mean size is within the margin. Agreement between methods doesn't show that they're right.", "quantities": [{"quantity": "the neutral defect's formation energy, with every element from its own phase, in eV", "methods_and_checks": ["Plane-wave DFT, of single defects or pairs in free-standing monolayers, in cells of 72 to 252 sites at Γ, with no spin–orbit coupling. Each charge's lowest shape and spin was searched for, and charged cells are corrected to a lone defect. HSE06, r²SCAN+rVV10 and rev-vdW-DF2 are relaxed on their own lattices. The screened hybrid, whose exact exchange follows the sheet's screening, is a single point on HSE06's structure. X_Y is X on a site of Y, v a vacancy, ad an adatom and i an interstitial. The levels missed their lab check, by about 15% of the gap against 12 that were measured on substrates, and ordered those no better than chance. HSE06's type of doping was right in 24 of 26 cases. No formation energy was checked against a measurement."], "members": [{"member": "V_Mo–N_S in MoS₂", "note": "Its reservoir is a metal that HSE06 suits poorly.", "HSE06": 2.2, "r²SCAN+rVV10": 1.74, "rev-vdW-DF2": 1.7}, {"member": "V_W–N_S in WS₂", "note": "Its reservoir is a metal that HSE06 suits poorly.", "HSE06": 1.85, "r²SCAN+rVV10": 1.34, "rev-vdW-DF2": 1.35}, {"member": "V_W–N_Se in WSe₂", "note": "Its reservoir is a metal that HSE06 suits poorly.", "HSE06": 1.19, "r²SCAN+rVV10": 0.62, "rev-vdW-DF2": 0.57}, {"member": "V_Mo–N_Se in MoSe₂", "note": "Its reservoir is a metal that HSE06 suits poorly.", "HSE06": 1.75, "r²SCAN+rVV10": 1.25, "rev-vdW-DF2": 1.14}, {"member": "V_Mo–N_Te in MoTe₂", "note": "Its reservoir is a metal that HSE06 suits poorly.", "HSE06": 1.06, "r²SCAN+rVV10": 0.57, "rev-vdW-DF2": 0.47}], "agreement": {"margin": 0.1, "all methods": {"on_each_member's_sign": {"agree": 5, "disagree": 0}, "on_each_pair's_order": {"agree": 8, "disagree": 0, "too_close_to_tell": 2}}, "r²SCAN+rVV10 against HSE06": {"on_each_member's_sign": {"agree": 5, "disagree": 0}, "on_each_pair's_order": {"agree": 8, "disagree": 0, "too_close_to_tell": 2}, "mean_difference": -0.506, "mean_absolute_difference_as_percent_of_the_mean_size": 31.4, "mean_absolute_difference_in_changes_between_members_as_percent_of_their_mean_size": 8.2}, "rev-vdW-DF2 against HSE06": {"on_each_member's_sign": {"agree": 5, "disagree": 0}, "on_each_pair's_order": {"agree": 8, "disagree": 0, "too_close_to_tell": 2}, "mean_difference": -0.564, "mean_absolute_difference_as_percent_of_the_mean_size": 35.0, "mean_absolute_difference_in_changes_between_members_as_percent_of_their_mean_size": 11.9}}}, {"quantity": "the (+1/0) level, in eV above the middle of each method's own gap", "methods_and_checks": ["Plane-wave DFT, of single defects or pairs in free-standing monolayers, in cells of 72 to 252 sites at Γ, with no spin–orbit coupling. Each charge's lowest shape and spin was searched for, and charged cells are corrected to a lone defect. HSE06, r²SCAN+rVV10 and rev-vdW-DF2 are relaxed on their own lattices. The screened hybrid, whose exact exchange follows the sheet's screening, is a single point on HSE06's structure. X_Y is X on a site of Y, v a vacancy, ad an adatom and i an interstitial. The levels missed their lab check, by about 15% of the gap against 12 that were measured on substrates, and ordered those no better than chance. HSE06's type of doping was right in 24 of 26 cases. No formation energy was checked against a measurement."], "members": [{"member": "V_Mo–N_S in MoS₂", "note": "HSE06's gap is 2.22 eV.", "HSE06": -1.24, "screened hybrid": -1.22, "r²SCAN+rVV10": -1.17}, {"member": "V_W–N_S in WS₂", "note": "HSE06's gap is 2.36 eV.", "HSE06": -1.38, "screened hybrid": -1.35}, {"member": "V_W–N_Se in WSe₂", "note": "HSE06's gap is 2.08 eV. The defect overlaps its images, so this value depends on the cell's size.", "HSE06": -1.21, "screened hybrid": -1.19}, {"member": "V_Mo–N_Se in MoSe₂", "note": "HSE06's gap is 1.98 eV.", "HSE06": -1.11, "screened hybrid": -1.1}, {"member": "V_Mo–N_Te in MoTe₂", "note": "No such level was found in or near the gap."}], "agreement": {"margin": 0.1, "all methods": {"on_each_member's_sign": {"agree": 4, "disagree": 0}, "on_each_pair's_order": {"agree": 4, "disagree": 0, "too_close_to_tell": 2}}, "screened hybrid against HSE06": {"on_each_member's_sign": {"agree": 4, "disagree": 0}, "on_each_pair's_order": {"agree": 4, "disagree": 0, "too_close_to_tell": 2}, "mean_difference": 0.02, "mean_absolute_difference_as_percent_of_the_mean_size": 1.6, "mean_absolute_difference_in_changes_between_members_as_percent_of_their_mean_size": 7.1}}}, {"quantity": "the (0/-1) level, in eV above the middle of each method's own gap", "methods_and_checks": ["Plane-wave DFT, of single defects or pairs in free-standing monolayers, in cells of 72 to 252 sites at Γ, with no spin–orbit coupling. Each charge's lowest shape and spin was searched for, and charged cells are corrected to a lone defect. HSE06, r²SCAN+rVV10 and rev-vdW-DF2 are relaxed on their own lattices. The screened hybrid, whose exact exchange follows the sheet's screening, is a single point on HSE06's structure. X_Y is X on a site of Y, v a vacancy, ad an adatom and i an interstitial. The levels missed their lab check, by about 15% of the gap against 12 that were measured on substrates, and ordered those no better than chance. HSE06's type of doping was right in 24 of 26 cases. No formation energy was checked against a measurement."], "members": [{"member": "V_Mo–N_S in MoS₂", "note": "HSE06's gap is 2.22 eV.", "HSE06": -0.05, "screened hybrid": -0.01, "r²SCAN+rVV10": 0.05, "rev-vdW-DF2": 0.07}, {"member": "V_W–N_S in WS₂", "note": "HSE06's gap is 2.36 eV.", "HSE06": -0.16, "screened hybrid": -0.13, "r²SCAN+rVV10": -0.06, "rev-vdW-DF2": -0.04}, {"member": "V_W–N_Se in WSe₂", "note": "HSE06's gap is 2.08 eV.", "HSE06": -0.19, "screened hybrid": -0.16, "r²SCAN+rVV10": -0.09, "rev-vdW-DF2": -0.06}, {"member": "V_Mo–N_Se in MoSe₂", "note": "HSE06's gap is 1.98 eV.", "HSE06": -0.09, "screened hybrid": -0.05, "r²SCAN+rVV10": 0.02, "rev-vdW-DF2": 0.04}, {"member": "V_Mo–N_Te in MoTe₂", "note": "HSE06's gap is 1.57 eV.", "HSE06": -0.1, "screened hybrid": -0.06, "r²SCAN+rVV10": 0.01, "rev-vdW-DF2": 0.07}], "agreement": {"margin": 0.1, "all methods": {"on_each_member's_sign": {"agree": 0, "disagree": 0, "too_close_to_tell": 5}, "on_each_pair's_order": {"agree": 2, "disagree": 0, "too_close_to_tell": 8}}, "screened hybrid against HSE06": {"on_each_member's_sign": {"agree": 2, "disagree": 0, "too_close_to_tell": 3}, "on_each_pair's_order": {"agree": 2, "disagree": 0, "too_close_to_tell": 8}, "mean_difference": 0.036, "mean_absolute_difference_as_percent_of_the_mean_size": 30.5, "mean_absolute_difference_in_changes_between_members_as_percent_of_their_mean_size": null}, "r²SCAN+rVV10 against HSE06": {"on_each_member's_sign": {"agree": 0, "disagree": 0, "too_close_to_tell": 5}, "on_each_pair's_order": {"agree": 2, "disagree": 0, "too_close_to_tell": 8}, "mean_difference": 0.104, "mean_absolute_difference_as_percent_of_the_mean_size": 88.1, "mean_absolute_difference_in_changes_between_members_as_percent_of_their_mean_size": null}, "rev-vdW-DF2 against HSE06": {"on_each_member's_sign": {"agree": 0, "disagree": 0, "too_close_to_tell": 5}, "on_each_pair's_order": {"agree": 2, "disagree": 0, "too_close_to_tell": 8}, "mean_difference": 0.134, "mean_absolute_difference_as_percent_of_the_mean_size": 113.6, "mean_absolute_difference_in_changes_between_members_as_percent_of_their_mean_size": null}}}]}